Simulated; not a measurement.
{"formula": "VMnRu", "space_group": "P3m1", "property": "electric field gradients and quadrupole couplings", "method": {"name": "r²SCAN", "program": "dft", "known_error": "In our tests on 74 crystals, none a known magnet or with a U, 83 quadrupole couplings lay typically 10% from the measured ones, but small ones can be far off, and in four salts with nearly degenerate d orbitals Fe's Mössbauer splittings were mostly 1.6 to 3 times too large."}, "notes": ["The gradients are for atoms at rest. Vzz is the tensor's principal value of largest size. A coupling is the size of eQVzz/h, for the isotope's tabulated quadrupole moment Q (Stone, IAEA, INDC(NDS)-0833, 2021). A site's number counts its element's sites in the structure's order.", "The remaining notes are on the crystal's structure and ground state.", "r²SCAN can give a metal moments that are too large, or that the real one lacks, and can choose the wrong order.", "r²SCAN's large moments on Mn made several metals' volumes over 5% too large in our tests."], "caution": "The crystal's structure or ground state is in some doubt; see the notes after the results.", "structure": {"cell": {"a": 4.244, "c": 5.17}, "sites": [["V", "1a", 0, 0, 0], ["V", "1b", "1/3", "2/3", 0.3538], ["Mn", "1a", 0, 0, 0.4955], ["Mn", "1c", "2/3", "1/3", 0.6748], ["Ru", "1b", "1/3", "2/3", 0.8509], ["Ru", "1c", "2/3", "1/3", 0.1787]], "relaxed_in": "r²SCAN", "starting_structure": "a calculated one from the Alexandria database"}, "values": {"sites": {"V1": {"Vzz_1e21_V_per_m2": 1.18, "asymmetry": 0.39, "isotope": "51V", "quadrupole_coupling_size_MHz": 1.49, "highest_NQR_line_MHz": 0.313}, "V2": {"Vzz_1e21_V_per_m2": 0.61, "asymmetry": 0.68, "isotope": "51V", "quadrupole_coupling_size_MHz": 0.769, "highest_NQR_line_MHz": 0.157}, "Mn1": {"Vzz_1e21_V_per_m2": 0.84, "asymmetry": 0.52, "isotope": "55Mn", "quadrupole_coupling_size_MHz": 6.72, "highest_NQR_line_MHz": 1.92}, "Mn2": {"Vzz_1e21_V_per_m2": -1.47, "asymmetry": 0.31, "isotope": "55Mn", "quadrupole_coupling_size_MHz": 11.8, "highest_NQR_line_MHz": 3.46}, "Ru1": {"Vzz_1e21_V_per_m2": 3.46, "asymmetry": 0.73, "isotope": "101Ru", "quadrupole_coupling_size_MHz": 38.5, "highest_NQR_line_MHz": 10.7}, "Ru2": {"Vzz_1e21_V_per_m2": -3.98, "asymmetry": 0.08, "isotope": "101Ru", "quadrupole_coupling_size_MHz": 44.2, "highest_NQR_line_MHz": 13.3}}}, "ground_state": {"method": "r²SCAN", "program": "dft", "energy_above_hull_meV_per_atom": 43, "magnetic_order": "ferrimagnetic"}, "notes_on_the_results": {"notes": ["By Löwdin's projections, V1's d orbitals hold 3.85 electrons, and dxy + dx²−y² − (dxz + dyz)/2 − dz² is −0.04, with z along the axis of Vzz; V2's d orbitals hold 3.87 electrons, and dxy + dx²−y² − (dxz + dyz)/2 − dz² is +0.06, with z along the axis of Vzz. These counts move charge from anions to cations, so they compare only between sites with like neighbours, and to about 0.03 electron. A positive imbalance makes Vzz more positive, but uneven p orbitals, which aren't counted, often outweigh it.", "At Mn1, Mn2, Ru1 and Ru2, a coarser mesh of k-points may change the gradient by up to a quarter, or by 0.04 × 10²¹ V/m² where it is small.", "The gradients are those of the magnetic state, whose order, uneven filling of the orbitals or slight distortion can give a site a gradient or an asymmetry that the structure's symmetry forbids. Where it makes a site's atoms differ, the largest is given. Vzz runs from +0.27 to +1.18 at V1, from −0.40 to +0.61 at V2, from +0.53 to +0.84 at Mn1, from −1.47 to −0.83 at Mn2, from +2.85 to +3.46 at Ru1 and from −3.98 to +0.40 at Ru2. An NQR line leaves out the hyperfine field of that order, which would split it.", "The remaining notes are on the crystal's structure and ground state.", "In its magnetic order, a distortion shifts atoms by up to 0.05 Å, which is averaged out in the structure that is given."]}, "run_times": {"this_property": ["r²SCAN single point with electric field gradients, 2 runs (24 atoms, spin-polarised): 2.6 min (288 k-points) and 3.9 min (576 k-points) on 16 vCPUs (AMD EPYC).", "r²SCAN single point (24 atoms, 288 k-points, spin-polarised): 2.0 min on 16 vCPUs (AMD EPYC).", "Together these used 2.3 vCPU-hours."]}}